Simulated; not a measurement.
{"formula": "ZnTe", "space_group": "F-43m", "property": "relaxed structure and ground state", "method": {"name": "MS2", "program": "VASP 6.6.1", "in_general": "The crystal is relaxed with density functional theory in VASP, a plane-wave PAW code, using MS2, a meta-GGA functional, with spin. DFT starts from a learned potential's guess (PET-MAD or PET-OMat) where that lies near the starting structure, and from the starting structure too where the guess goes far. A few collinear magnetic orders are tried wherever a moment survives, and the relaxation keeps the starting symmetry unless such an order lowers it. All this is at 0 K, for perfectly ordered crystals, without zero-point energy, spin–orbit coupling, a Hubbard U or long-range dispersion forces. VASP gives the energies, forces and stresses, and our own optimiser moves the atoms and the cell, with the stress corrected for the finite cutoff. In our tests, runs on one structure settled in states up to 0.17 eV per atom apart, and volumes were up to 8% too small.", "caveats": ["Spin–orbit coupling, which is left out, may narrow this gap. In our tests on 257 tellurides, pooled over methods from PBE and r²SCAN to hybrids and G₀W₀, it took 0.2 eV off the gap in the median, and up to 0.6."]}, "structure": {"cell": {"a": 6.07}, "sites": [["Zn", "4a", 0, 0, 0], ["Te", "4c", 0.25, 0.25, 0.25]], "relaxed_in": "MS2", "starting_structure": "a measured one from the Crystallography Open Database", "before_relaxation": {"space_group": "F-43m", "cell": {"a": 6.079}, "sites": [["Zn", "4a", 0, 0, 0], ["Te", "4c", 0.25, 0.25, 0.25]]}}, "values": {"volume_Å3_per_atom": 27.95, "density_g_per_cm3": 5.73, "formation_energy_eV_per_atom": -0.408, "band_gap_eV": 1.6, "least_direct_gap_eV": 1.6, "magnetic_order": "none"}, "measured": ["Measured at an unlisted temperature: a = 6.089 Å (Juza et al., Zeitschrift für anorganische und allgemeine Chemie 285, 61, 1956; COD 1540181). The relaxed volume is 0.9% smaller.", "The calculation began from the structure of COD 1523214 (Baudour et al., Journal of Physics and Chemistry of Solids, 1989, doi:10.1016/0022-3697(89)90493-9)."], "notes_on_the_results": {"notes": ["Relaxed ZnTe: space group F-43m, 2 atoms in the primitive cell, 27.95 Å³ per atom, 5.73 g/cm³", "Neighbours: Zn has 4 Te at 2.63 Å [ZnTe₄ tetrahedron]. Te has 4 Zn at 2.63 Å.", "Formation energy: −0.408 eV per atom, from hcp Zn (space group P6_3/mmc) and trigonal Te (space group P3_121).", "Magnetism: no moments survive from a start with parallel spins.", "Band gap (MS2): 1.60 eV, direct, at Γ. Spin–orbit coupling, which is left out, may narrow this gap. In our tests on 257 tellurides, pooled over methods from PBE and r²SCAN to hybrids and G₀W₀, it took 0.2 eV off the gap in the median, and up to 0.6."]}, "run_times": {"this_calculation": ["VASP, MS2 single point, 2 runs (2 atoms): 33 s (5×5×5 k-mesh, spin-polarised, light settings) and 42 s (7×7×7 k-mesh) on 4 vCPUs (Intel Xeon).", "The learned potential PET-OMat, finite-difference Hessian to precondition DFT's relaxation (2 atoms): 9 s on 4 vCPUs (AMD EPYC).", "VASP, MS2 relaxation (2 atoms, 5×5×5 k-mesh, 2 steps): 72 s on 4 vCPUs (Intel Xeon).", "VASP, MS2 single point with band energies (2 atoms, 6×6×6 k-mesh, bands at 54 k-points): 1.8 min on 4 vCPUs (Intel Xeon).", "Together these used 17 vCPU-minutes."]}}